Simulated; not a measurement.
{"formula": "GaSb", "space_group": "F-43m", "property": "relaxed structure and formation energy", "method": {"name": "r²SCAN+rVV10", "program": "dft", "known_error": "On compounds with a large volume per atom in our tests, it missed measured formation enthalpies by 0.06 eV per atom and volumes by 1.7% on average."}, "notes": ["A learned potential took the relaxation's first steps, and DFT finished it. No distortion of lower symmetry was looked for, except any that an order of spins or orbitals brings, so the crystal may be unstable against one.", "The values with spin–orbit coupling rest on a further run, with no atom moved. All the others leave it out.", "The hull is built from a list of measured and predicted phases of these elements, in the same method. Most of those were relaxed by a learned potential and then loosely by DFT, which in a few left the potential's cell as it was.", "The formation energy is relative to α-Ga and rhombohedral Sb.", "The list of phases keeps few compounds that are far from stable, so others may well be bound, and the lowest mixture would then be lower.", "Without spin–orbit coupling, a narrow gap in r²SCAN+rVV10 of a compound of Sb, Te, Hg or Tl can be too wide as well as too narrow.", "With spin–orbit coupling a gap in r²SCAN+rVV10 is usually too narrow, so it needn't be nearer the real one than the gap without."], "caution": "Some of these results are doubtful; see the notes after them.", "values": {"formation_energy_eV_per_atom": -0.206, "energy_above_hull_meV_per_atom": 0, "cohesive_energy_eV_per_atom": 3.12, "band_gap_eV": 0.51, "gap_is_direct": true, "least_direct_gap_eV": 0.51, "density_g_per_cm3": 5.59, "volume_Å3_per_atom": 28.43, "magnetic_order": "none", "formation_energy_with_spin_orbit_eV_per_atom": -0.205, "band_gap_with_spin_orbit_eV": 0.3, "least_direct_gap_with_spin_orbit_eV": 0.3, "dimensions_of_bonding": 3, "is_polar": false, "nearest_neighbours_Å": {"Ga–Sb": 2.64}, "neighbours": {"Ga": "4 Sb at 2.64 Å [tetrahedron]", "Sb": "4 Ga at 2.64 Å [tetrahedron]"}, "lowest_mixture_of_other_formulas": [{"formula": "Ga", "share_of_atoms": 0.5}, {"formula": "Sb", "share_of_atoms": 0.5}], "energy_above_that_mixture_meV_per_atom": -206}, "measured": ["The measured enthalpy of formation is −0.217 eV per atom, taken here to be of the form with space group F-43m (quoted by Glasser and Sheppard, Inorganic Chemistry, 2016).", "The measured band gap is 0.812 eV, extrapolated to 0 K, by photoluminescence, on a bulk sample, taken here to be of the form with space group F-43m (quoted by Liu et al., arXiv:cond-mat/0204296, 2002).", "The measured electron mass is 0.0412 mₑ (quoted by Buckeridge et al., arXiv:1907.13063, 2019).", "The measured hole mass is 0.28 mₑ, of the heavy holes (quoted by Buckeridge et al., arXiv:1907.13063, 2019).", "The measured positron lifetime in the perfect crystal is 256 ps, from the mean of published values (assessed by Zhang et al., arXiv:1510.06471, 2015).", "The measured bulk modulus is 56.4 GPa, at 298 K, from ultrasonic wave velocities (McSkimin et al., Journal of Applied Physics, 1968).", "The measured isotropic shear modulus is 34.2 GPa, from ultrasonic velocities (quoted by Toher et al., arXiv:1611.05714, 2016).", "The measured isotropic Poisson's ratio is 0.248, from ultrasonic velocities (quoted by Toher et al., arXiv:1611.05714, 2016).", "The measured hardness is 4.5 GPa, a Knoop hardness (quoted by Zhou et al., arXiv:0912.4942, 2009).", "The measured Debye temperature is 269 K, from the low-temperature elastic constants, on a single crystal (Boyle and Sladek, Physical Review B, 1975).", "The measured melting point is 985 K (quoted by Buckeridge et al., arXiv:1907.13063, 2019).", "The measured heat capacity is 24.25 J/(K·mol of atoms), at 298.15 K, from a thermochemical table (quoted by the CRC Handbook of Chemistry and Physics, 2000).", "The measured standard entropy is 38.05 J/(K·mol of atoms), at 298.15 K, from a thermochemical table (quoted by the CRC Handbook of Chemistry and Physics, 2000).", "The measured linear thermal expansion is 6.35 × 10⁻⁶/K, at 300 K (quoted by Adachi, Properties of Semiconductor Alloys, 2009).", "The measured thermal conductivity of the lattice is 40 W/(m K), at 300 K (quoted by Toher et al., arXiv:1407.7789, 2014).", "The measured highest Raman-active phonon that isn't an LO mode is 226 cm⁻¹, by Raman scattering, on a bulk sample (quoted by arXiv:cond-mat/0204031, 2002).", "The measured static permittivity is 15.69 (quoted by Young and Frederikse, Journal of Physical and Chemical Reference Data, 1973).", "The measured electronic permittivity is 14.44, at 300 K (quoted by Skelton et al., arXiv:2005.00277, 2020).", "The measured hole mobility is 1000 cm²/(V s) (quoted on the web site oreilly.com).", "The measured ionisation energy is 4.91 eV, on the (110) face (quoted by Cipriano et al., Nanoscale, 2020).", "The measured heat of fusion is 32.45 kJ per mole of atoms, at 991 K, by drop calorimetry (Yamaguchi et al., Journal of the Japan Institute of Metals and Materials, 1989).", "The measured elastic constants are C₁₁ = 88.4 GPa, C₁₂ = 40.3 GPa and C₄₄ = 43.2 GPa, at 298 K, from ultrasonic wave velocities (McSkimin et al., Journal of Applied Physics, 1968).", "A measured enthalpy of formation is usually for about 298 K, and from the elements in their standard states. It includes zero-point motion and the heat that the compound and its elements take up from 0 K, which a calculated formation energy leaves out.", "A measured gap includes the effects of vibrations and of spin–orbit coupling, which usually narrow it, and an optical one is lower again by the exciton's binding. Where the gap is indirect, a value that isn't said to be direct or indirect may be the lowest direct gap.", "Measured: band gap 0.7 eV (sphalerite).", "Measured: band gap 0.67 eV (direct).", "Measured: band gap 0.81 eV (zincblende, 4 K).", "Measured: band gap 0.73 eV (298 K).", "Measured: band gap 0.68 eV (zinc-blende, direct).", "Measured: band gap 0.67 eV (zincblende, 300 K).", "Measured: cohesive energy 2.96 eV per atom (heats of formation).", "Measured: cohesive energy 2.99 eV per atom (zincblende).", "Measured: cohesive energy 3 eV per atom (zincblende).", "Measured: density 5.6137 g/cm³ (single crystal, 298 K).", "Measured: density 5.62 g/cm³ (zincblende).", "Measured: density 5.614 g/cm³ (zincblende).", "Measured: formation enthalpy -41.8 kJ/mol (298 K).", "Measured: formation enthalpy -43.9 kJ/mol, or -0.227 eV/atom (zincblende, 300 K).", "Measured: formation enthalpy -41.9 kJ/mol."], "structure": {"cell": {"a": 6.104}, "sites": [["Ga", "4a", 0, 0, 0], ["Sb", "4c", 0.25, 0.25, 0.25]], "relaxed_in": "r²SCAN+rVV10", "before_relaxation": {"source": "a calculated one from the Materials Project", "space_group": "F-43m", "cell": {"a": 6.137}, "sites": [["Ga", "4a", 0, 0, 0], ["Sb", "4c", 0.25, 0.25, 0.25]]}}, "notes_on_the_results": {"notes": ["With a gap as narrow as this crystal's, r²SCAN+rVV10 can put the wrong valley lowest, as it does in Ge.", "Another structure of this formula, one from the Materials Project in space group P6_3mc, lies 12 meV per atom above the crystal.", "The relaxed crystal is itself among the listed phases, one from the Materials Project, and the Materials Project or the COD lists a sample in its space group.", "No moments survive from a start with parallel spins.", "The band gap is direct, at Γ."]}, "run_times": {"relaxation_and_ground_state": ["r²SCAN+rVV10 single point, 3 runs (2 atoms): from 2 s (6×6×6 k-mesh) to 8 s (9×9×9 k-mesh) on 4 vCPUs (Intel Xeon), summing to 16 s.", "r²SCAN+rVV10 relaxation (2 atoms, 7×7×7 k-mesh, 4 steps): 8 s on 4 vCPUs (Intel Xeon).", "r²SCAN+rVV10 single point with band energies, 2 runs (2 atoms, 7×7×7 k-mesh): 3 s (bands at 9 k-points) and 14 s (bands at 83 k-points) on 4 vCPUs (Intel Xeon).", "r²SCAN+rVV10+SOC single point with band energies, 2 runs (2 atoms, 6×6×6 k-mesh): 7 s (bands at 8 k-points) and 12 s (with a search for the band edges) on 4 vCPUs (Intel Xeon).", "Together these used 4.0 vCPU-minutes."]}}